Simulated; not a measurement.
{"material": "amorphous Al₂Ti₂O₇ on InAs", "family": "amorphous insulators on silicon, germanium and other cubic channels", "design": {"channel": "InAs", "host": "Ti", "guest": "Al", "share": 0.5, "nitrogen": 0}, "what": "one periodic stack of amorphous Al₂Ti₂O₇ and InAs(001), with two interfaces", "formula": "Al30In48Ti30As40O117", "method": "A stack is periodic, with two abrupt interfaces on InAs(001), and has no native oxide, interlayer, hydrogen or fixed charge. Both of the channel's faces end in In. The insulator has just enough extra anions to take the electrons of the faces' cut bonds. The insulator was melted and quenched between the faces by the learned potential PET-MAD, with every mass set to 25 u, under restraints that keep the channel whole, its back bonds free of anions, the anions apart and the film unpolarised. Then r²SCAN relaxed it for up to about eight steps at one k-point, with the channel's inner planes held, and lined up the two sides by the potentials at their atoms. The insulator's edges are medians over 6 cells of the glass alone, which PET-MAD quenched and r²SCAN relaxed. They are from PBE0 with 1/ε∞ of exact exchange, in one snapshot of PET-MAD's zero-point and 300 K vibrations. The channel's edges are HSE06's at r²SCAN's lattice, with the valence edge raised as spin–orbit coupling raises r²SCAN's. The code is our DFT code, but for the channel's lattice and spin–orbit shift and the glass's ε∞, which are VASP's.", "check_against_measurements": {"summary": "This method failed its check, against internal photoemission from one group on 12 channels and photoemission from seven groups on silicon. Between channels, a change in the insulator's conduction edge over the channel's valence edge was 0.68 eV off (root mean square), where 0.5 was allowed and predicting no change gives 0.70. A change of insulator was 0.69 eV off for electrons, against 0.64, and 0.87 for holes, against 0.92. Without silica, both were about twice as far off as predicting no change. Against internal photoemission, the conduction edges of insulators other than silica lay 0.5 eV too low on silicon, on average, and 0.5 eV too high on germanium. Barriers for holes were 0.7 eV too high on average, and Al₂O₃'s and HfO₂'s on silicon 0.9 to 2.3 eV too high. Nine of the alloy channels weren't compared, SiGe among them. The channel's gap, which the barrier for electrons subtracts, is unchecked, as are the density, the permittivity and the bonds.", "properties": {}}, "caveats": ["The potential feels no long-range field, and it sets where the ions near the interface end up, and so the interface's dipole. Melting eight pairs again in r²SCAN moved their mean barriers by up to 0.7 eV, and the standard errors leave that out.", "A stack has a gap if r²SCAN gives it over 0.3 eV at its one k-point. The others are averaged in, and the mean is unsound if they are the majority.", "By our own rule, a cell is partly crystallised if its cations' strongest Bragg peak is over half a perfect crystal's. Glassy ones have 0.15 to 0.4 of it, and some lie between.", "The hybrid's gaps of these glasses can miss those of real films by about 2 eV either way. Silica's is 9.9 eV against a measured 8.9 (Afanas'ev and Stesmans, 2000)."], "against_photoemission": "This very pair wasn't compared. In the check's Al₂O₃ on InAs, the insulator's conduction edge over the channel's valence edge is 0.26 eV above one group's measured value, and the barrier for holes is 0.80 eV above what follows from that group's gap of the insulator. This design may miss by another amount.", "this_stack": {"electron_barrier_ev": 2.256, "hole_barrier_ev": 3.079, "r2scan_gap_at_one_k_point_ev": 1.17}, "mean_of_all_stacks": {"electron_barrier_ev": 2.378, "hole_barrier_ev": 2.954, "percent_with_a_gap": 100.0}, "partly_crystallised": false, "strongest_bragg_peak_of_the_cations": 0.2, "mean_atom_of_the_channel_faces": {"bonds_to_insulator_anions": 2.562, "bonds_to_insulator_cations": 0.562, "bonds_along_the_face": 0.0, "share_with_under_four_bonds": 0.0}, "largest_force_left_ev_angstrom": 0.085, "quench_ps": 13.8, "structure_from_learned_potential": {"lattice_angstrom": [[12.219, 0.0, 0.0], [0.0, 12.219, 0.0], [0.0, 0.0, 32.308]], "sites_fractional": [["In", 0.0075, 0.0126, 0.4761], ["In", 0.2707, 0.3077, 0.463], ["In", 0.9722, 0.4815, 0.4724], ["In", 0.2696, 0.7745, 0.4764], ["In", 0.4932, 0.0052, 0.4655], ["In", 0.7623, 0.2641, 0.4624], ["In", 0.5244, 0.5048, 0.4759], ["In", 0.7504, 0.7299, 0.4832], ["As", 0.1133, 0.3898, 0.4192], ["As", 0.3675, 0.1377, 0.4239], ["As", 0.1264, 0.8803, 0.4292], ["As", 0.3793, 0.6283, 0.4304], ["As", 0.6219, 0.3793, 0.4206], ["As", 0.876, 0.1169, 0.4244], ["As", 0.6252, 0.8663, 0.4273], ["As", 0.8649, 0.6238, 0.4262], ["In", 0.9983, 0.2462, 0.3767], ["In", 0.249, 0.0013, 0.3781], ["In", 0.9987, 0.75, 0.3806], ["In", 0.2557, 0.5123, 0.3777], ["In", 0.4992, 0.2487, 0.376], ["In", 0.7421, 0.992, 0.3784], ["In", 0.4997, 0.751, 0.379], ["In", 0.7505, 0.5018, 0.3759], ["As", 0.125, 0.125, 0.3309], ["As", 0.375, 0.375, 0.3309], ["As", 0.125, 0.625, 0.3309], ["As", 0.375, 0.875, 0.3309], ["As", 0.625, 0.125, 0.3309], ["As", 0.875, 0.375, 0.3309], ["As", 0.625, 0.625, 0.3309], ["As", 0.875, 0.875, 0.3309], ["In", 0.0, 0.0, 0.2836], ["In", 0.25, 0.25, 0.2836], ["In", 0.0, 0.5, 0.2836], ["In", 0.25, 0.75, 0.2836], ["In", 0.5, 0.0, 0.2836], ["In", 0.75, 0.25, 0.2836], ["In", 0.5, 0.5, 0.2836], ["In", 0.75, 0.75, 0.2836], ["As", 0.125, 0.375, 0.2364], ["As", 0.375, 0.125, 0.2364], ["As", 0.125, 0.875, 0.2364], ["As", 0.375, 0.625, 0.2364], ["As", 0.625, 0.375, 0.2364], ["As", 0.875, 0.125, 0.2364], ["As", 0.625, 0.875, 0.2364], ["As", 0.875, 0.625, 0.2364], ["In", 0.0, 0.25, 0.1891], ["In", 0.25, 0.0, 0.1891], ["In", 0.0, 0.75, 0.1891], ["In", 0.25, 0.5, 0.1891], ["In", 0.5, 0.25, 0.1891], ["In", 0.75, 0.0, 0.1891], ["In", 0.5, 0.75, 0.1891], ["In", 0.75, 0.5, 0.1891], ["As", 0.125, 0.125, 0.1418], ["As", 0.375, 0.375, 0.1418], ["As", 0.125, 0.625, 0.1418], ["As", 0.375, 0.875, 0.1418], ["As", 0.625, 0.125, 0.1418], ["As", 0.875, 0.375, 0.1418], ["As", 0.625, 0.625, 0.1418], ["As", 0.875, 0.875, 0.1418], ["In", 0.9973, 0.0036, 0.0929], ["In", 0.247, 0.2538, 0.094], ["In", 0.9973, 0.5012, 0.0918], ["In", 0.2452, 0.7578, 0.093], ["In", 0.4969, 0.002, 0.093], ["In", 0.7539, 0.2458, 0.0939], ["In", 0.4922, 0.5085, 0.0979], ["In", 0.7562, 0.7442, 0.094], ["As", 0.1186, 0.3685, 0.0451], ["As", 0.374, 0.1357, 0.0449], ["As", 0.1234, 0.8864, 0.0415], ["As", 0.3705, 0.626, 0.0489], ["As", 0.6161, 0.3785, 0.056], ["As", 0.8766, 0.1253, 0.042], ["As", 0.624, 0.8678, 0.0498], ["As", 0.8639, 0.6141, 0.0435], ["In", 0.9954, 0.2525, 0.9904], ["In", 0.2257, 0.0438, 0.9964], ["In", 0.9901, 0.7495, 0.0022], ["In", 0.2418, 0.5049, 0.0027], ["In", 0.483, 0.2882, 0.0009], ["In", 0.7506, 0.9833, 0.0013], ["In", 0.5205, 0.722, 0.0042], ["In", 0.7327, 0.4574, 0.9958], ["O", 0.0331, 0.2134, 0.7798], ["O", 0.6533, 0.0695, 0.9608], ["O", 0.2327, 0.5291, 0.5751], ["O", 0.8502, 0.8889, 0.7383], ["Ti", 0.3386, 0.9953, 0.7556], ["O", 0.9012, 0.6637, 0.7449], ["O", 0.9956, 0.7889, 0.6774], ["O", 0.2409, 0.2948, 0.813], ["Ti", 0.6812, 0.9444, 0.5494], ["Al", 0.0178, 0.0254, 0.5804], ["Al", 0.8064, 0.0508, 0.6174], ["O", 0.0388, 0.1686, 0.8678], ["Ti", 0.7523, 0.2109, 0.7959], ["O", 0.3282, 0.1501, 0.7581], ["Al", 0.8513, 0.7992, 0.9272], ["O", 0.5062, 0.2876, 0.7308], ["O", 0.4978, 0.6072, 0.7966], ["Ti", 0.0353, 0.1968, 0.7189], ["O", 0.0337, 0.5396, 0.5309], ["Al", 0.0323, 0.686, 0.5335], ["Ti", 0.8699, 0.3923, 0.735], ["O", 0.1813, 0.0617, 0.8071], ["Al", 0.0026, 0.256, 0.6194], ["Ti", 0.3997, 0.7091, 0.6781], ["O", 0.5105, 0.6155, 0.6859], ["Al", 0.8815, 0.8372, 0.5453], ["Al", 0.1318, 0.2172, 0.9098], ["O", 0.4232, 0.7337, 0.7359], ["O", 0.0032, 0.5134, 0.9091], ["O", 0.3992, 0.7182, 0.5515], ["O", 0.042, 0.5745, 0.6785], ["Al", 0.9099, 0.2338, 0.8826], ["Ti", 0.2731, 0.7445, 0.7578], ["O", 0.7696, 0.8947, 0.5084], ["O", 0.9157, 0.3605, 0.6324], ["Al", 0.6054, 0.1654, 0.5438], ["Al", 0.829, 0.9823, 0.7794], ["Al", 0.0378, 0.7879, 0.6252], ["O", 0.0836, 0.3167, 0.5795], ["Al", 0.1013, 0.3449, 0.783], ["O", 0.8556, 0.8709, 0.8795], ["O", 0.6182, 0.5984, 0.9758], ["Ti", 0.5267, 0.2736, 0.8505], ["O", 0.9751, 0.7285, 0.9359], ["Ti", 0.5738, 0.4718, 0.6762], ["Al", 0.1764, 0.6002, 0.6645], ["O", 0.1777, 0.7126, 0.5296], ["O", 0.4224, 0.1638, 0.8494], ["Al", 0.5427, 0.6338, 0.7456], ["O", 0.7373, 0.6897, 0.8196], ["O", 0.7224, 0.2348, 0.5236], ["O", 0.3184, 0.9874, 0.9459], ["O", 0.8358, 0.6741, 0.642], ["O", 0.4354, 0.8444, 0.6557], ["O", 0.444, 0.376, 0.8818], ["O", 0.7771, 0.1025, 0.7611], ["O", 0.333, 0.7711, 0.8091], ["Ti", 0.9121, 0.6298, 0.6878], ["O", 0.0929, 0.2388, 0.6622], ["Ti", 0.4241, 0.9928, 0.6512], ["Al", 0.3891, 0.8731, 0.9247], ["Ti", 0.7815, 0.4118, 0.6353], ["O", 0.0114, 0.2964, 0.9265], ["Al", 0.4227, 0.8678, 0.842], ["Ti", 0.2637, 0.6863, 0.5794], ["O", 0.625, 0.2209, 0.8844], ["O", 0.8839, 0.3864, 0.9807], ["O", 0.3344, 0.3421, 0.5897], ["Ti", 0.1593, 0.2143, 0.5397], ["O", 0.2729, 0.8598, 0.5834], ["O", 0.6127, 0.4348, 0.5277], ["Al", 0.2089, 0.9743, 0.6079], ["O", 0.7441, 0.8898, 0.8056], ["O", 0.9799, 0.7562, 0.5776], ["Ti", 0.6623, 0.5985, 0.9218], ["Al", 0.9042, 0.418, 0.9276], ["O", 0.8404, 0.3958, 0.4974], ["O", 0.1543, 0.3162, 0.7311], ["O", 0.8406, 0.4873, 0.6931], ["O", 0.027, 0.0507, 0.7135], ["Al", 0.594, 0.3626, 0.7662], ["O", 0.1106, 0.8524, 0.856], ["O", 0.8488, 0.8639, 0.9749], ["O", 0.6794, 0.531, 0.6461], ["O", 0.0991, 0.4182, 0.832], ["O", 0.2467, 0.883, 0.7412], ["O", 0.4633, 0.7859, 0.9524], ["O", 0.5943, 0.0362, 0.5166], ["O", 0.1655, 0.3585, 0.5127], ["Ti", 0.3729, 0.0921, 0.9054], ["Al", 0.0749, 0.626, 0.927], ["O", 0.2279, 0.3391, 0.9008], ["Ti", 0.7389, 0.3846, 0.5434], ["Ti", 0.946, 0.9256, 0.6966], ["O", 0.4557, 0.4199, 0.6432], ["O", 0.243, 0.1311, 0.8819], ["Al", 0.0473, 0.1116, 0.8178], ["O", 0.3742, 0.9095, 0.5032], ["Al", 0.234, 0.4065, 0.8515], ["Ti", 0.699, 0.801, 0.8517], ["O", 0.1648, 0.6467, 0.8853], ["O", 0.3657, 0.4048, 0.9723], ["O", 0.6046, 0.2255, 0.8003], ["Al", 0.9819, 0.477, 0.8558], ["O", 0.7271, 0.7346, 0.9091], ["O", 0.2219, 0.4594, 0.6564], ["Ti", 0.643, 0.2132, 0.6338], ["O", 0.952, 0.0045, 0.8098], ["O", 0.4373, 0.0271, 0.7118], ["Ti", 0.2126, 0.7435, 0.8501], ["O", 0.0734, 0.9283, 0.6172], ["O", 0.7948, 0.496, 0.582], ["O", 0.3896, 0.4053, 0.4975], ["O", 0.5909, 0.656, 0.4988], ["O", 0.6793, 0.0863, 0.5846], ["Al", 0.1279, 0.4435, 0.5535], ["O", 0.7237, 0.3081, 0.597], ["O", 0.9509, 0.5853, 0.8263], ["O", 0.3247, 0.2611, 0.6727], ["O", 0.3249, 0.8095, 0.8814], ["O", 0.7728, 0.5006, 0.9289], ["Al", 0.4217, 0.2779, 0.6275], ["O", 0.7727, 0.7221, 0.553], ["O", 0.7469, 0.3505, 0.7669], ["O", 0.5331, 0.4029, 0.8135], ["O", 0.9385, 0.7533, 0.5015], ["O", 0.3181, 0.5172, 0.8408], ["O", 0.5571, 0.8162, 0.846], ["O", 0.5602, 0.5735, 0.8833], ["Ti", 0.4101, 0.887, 0.5576], ["Ti", 0.7803, 0.7539, 0.7705], ["Ti", 0.2878, 0.1565, 0.8209], ["O", 0.5647, 0.8442, 0.5543], ["O", 0.8672, 0.9688, 0.6568], ["O", 0.5183, 0.2415, 0.5838], ["O", 0.3462, 0.6226, 0.628], ["Al", 0.3282, 0.4745, 0.6171], ["O", 0.1343, 0.6162, 0.9757], ["Al", 0.5468, 0.6996, 0.5477], ["O", 0.4117, 0.2081, 0.9383], ["Ti", 0.4693, 0.5247, 0.8401], ["O", 0.4392, 0.0008, 0.5924], ["O", 0.5875, 0.4865, 0.7349], ["Ti", 0.6847, 0.1962, 0.936], ["O", 0.1357, 0.1548, 0.9611], ["O", 0.4946, 0.1629, 0.6552], ["O", 0.3032, 0.2004, 0.5232], ["O", 0.8872, 0.376, 0.8724], ["O", 0.1468, 0.6891, 0.7867], ["O", 0.4475, 0.9679, 0.8866], ["O", 0.5112, 0.2213, 0.5059], ["Ti", 0.4178, 0.1906, 0.712], ["O", 0.6662, 0.7126, 0.7418], ["O", 0.7407, 0.133, 0.6561], ["O", 0.0822, 0.1528, 0.5008], ["O", 0.9435, 0.789, 0.8026], ["O", 0.2554, 0.671, 0.7014], ["O", 0.3987, 0.9735, 0.8035], ["Ti", 0.4184, 0.2955, 0.5364], ["O", 0.9784, 0.9569, 0.5355], ["O", 0.9874, 0.427, 0.7628], ["O", 0.8104, 0.9314, 0.5832], ["O", 0.8357, 0.1832, 0.8384], ["Ti", 0.9704, 0.8782, 0.843], ["Al", 0.0016, 0.6613, 0.7876], ["Ti", 0.7417, 0.6347, 0.5987], ["O", 0.6319, 0.3138, 0.9661], ["O", 0.5959, 0.6436, 0.592], ["Al", 0.3611, 0.3413, 0.9241], ["O", 0.8275, 0.1957, 0.9253], ["O", 0.9345, 0.1293, 0.602], ["O", 0.6606, 0.337, 0.6688], ["O", 0.9067, 0.261, 0.711], ["Al", 0.1978, 0.3299, 0.6799], ["O", 0.1536, 0.6994, 0.6227], ["O", 0.1534, 0.085, 0.5778], ["O", 0.2828, 0.0167, 0.6506]]}, "structure_after_r2scan": {"lattice_angstrom": [[12.219, 0.0, 0.0], [0.0, 12.219, 0.0], [0.0, 0.0, 32.308]], "sites_fractional": [["In", 0.0128, 0.0049, 0.4778], ["In", 0.2765, 0.3033, 0.4633], ["In", 0.977, 0.4795, 0.4738], ["In", 0.2775, 0.7693, 0.4777], ["In", 0.4982, 0.0087, 0.4685], ["In", 0.7674, 0.2593, 0.4628], ["In", 0.5327, 0.4958, 0.4775], ["In", 0.7574, 0.7238, 0.483], ["As", 0.1166, 0.3879, 0.4207], ["As", 0.3694, 0.1339, 0.4247], ["As", 0.132, 0.8752, 0.4305], ["As", 0.3854, 0.6228, 0.432], ["As", 0.6272, 0.3745, 0.4211], ["As", 0.8818, 0.1118, 0.4257], ["As", 0.6273, 0.8658, 0.4293], ["As", 0.8708, 0.6204, 0.4265], ["In", 0.9991, 0.2463, 0.3775], ["In", 0.2489, 0.9999, 0.3785], ["In", 0.0009, 0.7504, 0.3808], ["In", 0.2562, 0.5123, 0.3786], ["In", 0.4992, 0.2477, 0.3764], ["In", 0.742, 0.9914, 0.3793], ["In", 0.5008, 0.7516, 0.38], ["In", 0.7512, 0.5018, 0.3762], ["As", 0.125, 0.125, 0.3309], ["As", 0.375, 0.375, 0.3309], ["As", 0.125, 0.625, 0.3309], ["As", 0.375, 0.875, 0.3309], ["As", 0.625, 0.125, 0.3309], ["As", 0.875, 0.375, 0.3309], ["As", 0.625, 0.625, 0.3309], ["As", 0.875, 0.875, 0.3309], ["In", 0.0, 0.0, 0.2836], ["In", 0.25, 0.25, 0.2836], ["In", 0.0, 0.5, 0.2836], ["In", 0.25, 0.75, 0.2836], ["In", 0.5, 0.0, 0.2836], ["In", 0.75, 0.25, 0.2836], ["In", 0.5, 0.5, 0.2836], ["In", 0.75, 0.75, 0.2836], ["As", 0.125, 0.375, 0.2364], ["As", 0.375, 0.125, 0.2364], ["As", 0.125, 0.875, 0.2364], ["As", 0.375, 0.625, 0.2364], ["As", 0.625, 0.375, 0.2364], ["As", 0.875, 0.125, 0.2364], ["As", 0.625, 0.875, 0.2364], ["As", 0.875, 0.625, 0.2364], ["In", 0.0, 0.25, 0.1891], ["In", 0.25, 0.0, 0.1891], ["In", 0.0, 0.75, 0.1891], ["In", 0.25, 0.5, 0.1891], ["In", 0.5, 0.25, 0.1891], ["In", 0.75, 0.0, 0.1891], ["In", 0.5, 0.75, 0.1891], ["In", 0.75, 0.5, 0.1891], ["As", 0.125, 0.125, 0.1418], ["As", 0.375, 0.375, 0.1418], ["As", 0.125, 0.625, 0.1418], ["As", 0.375, 0.875, 0.1418], ["As", 0.625, 0.125, 0.1418], ["As", 0.875, 0.375, 0.1418], ["As", 0.625, 0.625, 0.1418], ["As", 0.875, 0.875, 0.1418], ["In", 0.9995, 0.0006, 0.0923], ["In", 0.2524, 0.247, 0.094], ["In", 0.9996, 0.4986, 0.0918], ["In", 0.2476, 0.755, 0.0928], ["In", 0.5004, 0.9984, 0.0932], ["In", 0.7564, 0.2425, 0.094], ["In", 0.4944, 0.5065, 0.098], ["In", 0.7591, 0.7417, 0.0947], ["As", 0.1212, 0.3614, 0.0467], ["As", 0.3773, 0.1271, 0.0439], ["As", 0.127, 0.8824, 0.0415], ["As", 0.3745, 0.6232, 0.0482], ["As", 0.6164, 0.3734, 0.057], ["As", 0.8751, 0.1193, 0.0417], ["As", 0.6286, 0.865, 0.0504], ["As", 0.8618, 0.6078, 0.0443], ["In", 0.9984, 0.2466, 0.9925], ["In", 0.2303, 0.0346, 0.9946], ["In", 0.9952, 0.7395, 0.0053], ["In", 0.2478, 0.4935, 0.0051], ["In", 0.4849, 0.2811, 0.0017], ["In", 0.7525, 0.9751, 0.9993], ["In", 0.5299, 0.7164, 0.0052], ["In", 0.7337, 0.447, 0.9964], ["O", 0.0459, 0.2047, 0.7822], ["O", 0.6523, 0.063, 0.9598], ["O", 0.2455, 0.5161, 0.5761], ["O", 0.8622, 0.8762, 0.7386], ["Ti", 0.3704, 0.9699, 0.753], ["O", 0.9081, 0.6426, 0.7453], ["O", 0.0086, 0.7757, 0.6786], ["O", 0.256, 0.2909, 0.8114], ["Ti", 0.6957, 0.9325, 0.5501], ["Al", 0.0358, 0.0137, 0.5818], ["Al", 0.8215, 0.0391, 0.6181], ["O", 0.0398, 0.1597, 0.8695], ["Ti", 0.7571, 0.1958, 0.7961], ["O", 0.3443, 0.1247, 0.7581], ["Al", 0.8645, 0.7864, 0.9268], ["O", 0.516, 0.2767, 0.7313], ["O", 0.5128, 0.5993, 0.7971], ["Ti", 0.048, 0.1853, 0.7213], ["O", 0.0452, 0.528, 0.5327], ["Al", 0.0462, 0.6745, 0.5356], ["Ti", 0.8801, 0.3814, 0.7368], ["O", 0.1865, 0.051, 0.8115], ["Al", 0.0166, 0.2433, 0.6211], ["Ti", 0.4134, 0.6946, 0.6778], ["O", 0.5239, 0.6003, 0.6862], ["Al", 0.8962, 0.8252, 0.5463], ["Al", 0.1321, 0.2111, 0.9108], ["O", 0.4363, 0.7197, 0.7357], ["O", 0.0071, 0.5033, 0.9123], ["O", 0.4134, 0.7075, 0.5524], ["O", 0.0542, 0.5599, 0.6785], ["Al", 0.9122, 0.2268, 0.883], ["Ti", 0.2819, 0.7281, 0.7577], ["O", 0.7854, 0.885, 0.5092], ["O", 0.9273, 0.345, 0.6346], ["Al", 0.6189, 0.1541, 0.5447], ["Al", 0.846, 0.9658, 0.7815], ["Al", 0.0532, 0.7764, 0.6266], ["O", 0.0976, 0.3054, 0.5817], ["Al", 0.114, 0.3377, 0.7849], ["O", 0.881, 0.8446, 0.8771], ["O", 0.6239, 0.5913, 0.9755], ["Ti", 0.5203, 0.2617, 0.8471], ["O", 0.9853, 0.7171, 0.9398], ["Ti", 0.5867, 0.4573, 0.6768], ["Al", 0.1887, 0.5862, 0.6648], ["O", 0.1912, 0.7018, 0.5314], ["O", 0.4249, 0.1433, 0.846], ["Al", 0.5549, 0.6225, 0.7447], ["O", 0.7544, 0.6717, 0.8186], ["O", 0.7337, 0.2263, 0.5245], ["O", 0.3184, 0.9721, 0.9436], ["O", 0.847, 0.6614, 0.6429], ["O", 0.4522, 0.8302, 0.6559], ["O", 0.4097, 0.3631, 0.8741], ["O", 0.7872, 0.0844, 0.7636], ["O", 0.3411, 0.7491, 0.8098], ["Ti", 0.9245, 0.6157, 0.6879], ["O", 0.1047, 0.2261, 0.6646], ["Ti", 0.4426, 0.9775, 0.6512], ["Al", 0.3977, 0.8599, 0.9237], ["Ti", 0.7941, 0.3995, 0.6358], ["O", 0.008, 0.2847, 0.9284], ["Al", 0.4368, 0.841, 0.8409], ["Ti", 0.2787, 0.6745, 0.5805], ["O", 0.6135, 0.2268, 0.8849], ["O", 0.8864, 0.3811, 0.9822], ["O", 0.3476, 0.3281, 0.5902], ["Ti", 0.1734, 0.2027, 0.5416], ["O", 0.2887, 0.8467, 0.586], ["O", 0.6175, 0.4234, 0.5304], ["Al", 0.2259, 0.9624, 0.6102], ["O", 0.7575, 0.873, 0.8059], ["O", 0.9927, 0.7448, 0.5796], ["Ti", 0.6678, 0.5874, 0.9216], ["Al", 0.9064, 0.4073, 0.9282], ["O", 0.8448, 0.3921, 0.4979], ["O", 0.1655, 0.3071, 0.7327], ["O", 0.8527, 0.4734, 0.6939], ["O", 0.0371, 0.0388, 0.7166], ["Al", 0.6034, 0.3521, 0.7668], ["O", 0.1326, 0.7992, 0.8536], ["O", 0.8523, 0.8581, 0.973], ["O", 0.6922, 0.5177, 0.6471], ["O", 0.1158, 0.4088, 0.8346], ["O", 0.2623, 0.871, 0.743], ["O", 0.4836, 0.794, 0.9549], ["O", 0.608, 0.0243, 0.5185], ["O", 0.1792, 0.3456, 0.5148], ["Ti", 0.371, 0.0783, 0.9033], ["Al", 0.0808, 0.6102, 0.9335], ["O", 0.2211, 0.3336, 0.9038], ["Ti", 0.7468, 0.3761, 0.544], ["Ti", 0.9593, 0.9131, 0.6978], ["O", 0.469, 0.4059, 0.6438], ["O", 0.2459, 0.1299, 0.8829], ["Al", 0.0524, 0.1012, 0.82], ["O", 0.3842, 0.9015, 0.5048], ["Al", 0.2559, 0.3977, 0.8538], ["Ti", 0.7165, 0.783, 0.8513], ["O", 0.1898, 0.621, 0.8993], ["O", 0.3686, 0.3926, 0.972], ["O", 0.608, 0.2151, 0.8006], ["Al", 0.9982, 0.4686, 0.858], ["O", 0.7405, 0.7194, 0.9089], ["O", 0.2366, 0.4463, 0.6576], ["Ti", 0.6581, 0.2, 0.6342], ["O", 0.9667, 0.9871, 0.8126], ["O", 0.466, 0.0153, 0.71], ["Ti", 0.2446, 0.6909, 0.8565], ["O", 0.09, 0.9164, 0.6191], ["O", 0.8073, 0.4845, 0.5826], ["O", 0.4, 0.3923, 0.4984], ["O", 0.6029, 0.6452, 0.5002], ["O", 0.6945, 0.076, 0.5858], ["Al", 0.1397, 0.4316, 0.5547], ["O", 0.7359, 0.2972, 0.5976], ["O", 0.9781, 0.584, 0.8307], ["O", 0.3369, 0.2468, 0.6737], ["O", 0.3518, 0.7697, 0.8838], ["O", 0.773, 0.4863, 0.9282], ["Al", 0.4356, 0.265, 0.6276], ["O", 0.7846, 0.7113, 0.5537], ["O", 0.7549, 0.3367, 0.768], ["O", 0.5332, 0.3938, 0.8128], ["O", 0.9538, 0.7409, 0.5032], ["O", 0.3163, 0.5321, 0.8419], ["O", 0.5738, 0.7958, 0.8486], ["O", 0.5618, 0.5547, 0.884], ["Ti", 0.4234, 0.8754, 0.5584], ["Ti", 0.7928, 0.7399, 0.7696], ["Ti", 0.2929, 0.1481, 0.8166], ["O", 0.5786, 0.8329, 0.5556], ["O", 0.8812, 0.9567, 0.6577], ["O", 0.5315, 0.2283, 0.5838], ["O", 0.3621, 0.6087, 0.6276], ["Al", 0.3413, 0.461, 0.6173], ["O", 0.1287, 0.6029, 0.9842], ["Al", 0.5601, 0.689, 0.549], ["O", 0.4138, 0.1953, 0.936], ["Ti", 0.4743, 0.5194, 0.8392], ["O", 0.4535, 0.99, 0.5928], ["O", 0.5998, 0.475, 0.736], ["Ti", 0.6801, 0.1905, 0.9353], ["O", 0.1393, 0.1494, 0.9623], ["O", 0.5101, 0.1545, 0.6555], ["O", 0.3162, 0.1868, 0.524], ["O", 0.8976, 0.3693, 0.8717], ["O", 0.1566, 0.6585, 0.7753], ["O", 0.4405, 0.9501, 0.8824], ["O", 0.5234, 0.2049, 0.5057], ["Ti", 0.4324, 0.1759, 0.7116], ["O", 0.6772, 0.7023, 0.7412], ["O", 0.7565, 0.1217, 0.6571], ["O", 0.0908, 0.1404, 0.5047], ["O", 0.9621, 0.776, 0.7977], ["O", 0.2712, 0.6591, 0.6997], ["O", 0.4341, 0.9393, 0.7988], ["Ti", 0.4305, 0.2817, 0.5363], ["O", 0.9924, 0.9452, 0.5377], ["O", 0.9961, 0.4185, 0.7658], ["O", 0.8221, 0.9186, 0.5846], ["O", 0.8372, 0.1727, 0.8397], ["Ti", 0.9994, 0.85, 0.8413], ["Al", 0.0153, 0.6425, 0.7855], ["Ti", 0.7543, 0.6236, 0.5989], ["O", 0.6324, 0.3051, 0.9673], ["O", 0.6083, 0.6322, 0.5935], ["Al", 0.3559, 0.3259, 0.9241], ["O", 0.8215, 0.1943, 0.9242], ["O", 0.9507, 0.1163, 0.6036], ["O", 0.6758, 0.3241, 0.67], ["O", 0.9188, 0.2499, 0.7144], ["Al", 0.2108, 0.3174, 0.6815], ["O", 0.1675, 0.6863, 0.6238], ["O", 0.171, 0.0736, 0.5804], ["O", 0.3009, 0.002, 0.6532]]}, "definitions": "The barrier for holes is the channel's valence edge less the insulator's, and that for electrons is the insulator's conduction edge less the channel's. By our own rule, the glass's valence edge passes over one filled level for every 20 anions, which in oxides usually puts it 0.2 to 0.7 eV under the highest, and with nitrogen can put it further. Its conduction edge passes over up to as many empty levels that are spread over fewer than ten atoms.", "run_times": ["r²SCAN and HSE06 on the channel's crystal in our DFT code (8 atoms): 52 s on 16 vCPUs (AMD EPYC).", "melt, quench and vibrations of the glass with PET-MAD, 6 runs (110 atoms): 818 to 1,363 s each on 4 vCPUs (Intel Xeon).", "r²SCAN relaxation of the glass in our DFT code, 6 runs (110 atoms): 114 to 442 s each on 16 vCPUs (AMD EPYC, Intel Xeon).", "levels of the glass in our DFT code, once with HSE06 and twice with dielectric-dependent PBE0, 6 runs (110 atoms): 258 to 387 s each on 16 vCPUs (AMD EPYC, Intel Xeon).", "melt and quench of the insulator on the channel with PET-MAD, 10 runs (265 atoms): 647 to 1,801 s each on 16 vCPUs (AMD EPYC, Intel Xeon).", "r²SCAN relaxation of the stack in our DFT code, 10 runs (265 atoms): 311 to 1,133 s each on 16 vCPUs (AMD EPYC, Intel Xeon)."]}